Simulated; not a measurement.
{"formula": "SrCrTeO6", "space_group": "P-31c", "property": "electric field gradients and quadrupole couplings", "method": {"name": "r²SCAN", "program": "dft", "known_error": "In our tests on 74 crystals, none a known magnet or with a U, 83 quadrupole couplings lay typically 10% from the measured ones, but small ones can be far off, and in four salts with nearly degenerate d orbitals Fe's Mössbauer splittings were mostly 1.6 to 3 times too large."}, "notes": ["The gradients are for atoms at rest. Vzz is the tensor's principal value of largest size. A coupling is the size of eQVzz/h, for the isotope's tabulated quadrupole moment Q (Stone, IAEA, INDC(NDS)-0833, 2021).", "Spin–orbit coupling is left out, which can move the gradients at and beside Te. In our tests it moved some heavy elements' by next to nothing, and Bi's in Bi₂Se₃ by over half.", "The remaining notes are on the crystal's structure and ground state.", "r²SCAN can choose the wrong magnetic order, or give one to a crystal that really has none."], "caution": "The crystal's structure or ground state is in some doubt; see the notes after the results.", "structure": {"cell": {"a": 5.118, "c": 10.789}, "sites": [["Sr", "2b", 0, 0, 0], ["Cr", "2c", "1/3", "2/3", 0.25], ["Te", "2d", "2/3", "1/3", 0.25], ["O", "12i", -0.0021, 0.3826, 0.6499]], "relaxed_in": "r²SCAN", "starting_structure": "a calculated one from the Alexandria database"}, "values": {"sites": {"Sr": {"Vzz_1e21_V_per_m2": -4.62, "asymmetry": 0.63, "isotope": "87Sr", "quadrupole_coupling_size_MHz": 34.1, "highest_NQR_line_MHz": 5.49}, "Cr": {"Vzz_1e21_V_per_m2": -8.1, "asymmetry": 0.01, "isotope": "53Cr", "quadrupole_coupling_size_MHz": 29.4, "highest_NQR_line_MHz": 14.7}, "Te": {"Vzz_1e21_V_per_m2": 10.9, "asymmetry": 0.12}, "O": {"Vzz_1e21_V_per_m2": 9.73, "asymmetry": 0.66, "isotope": "17O", "quadrupole_coupling_size_MHz": 6.02, "highest_NQR_line_MHz": 1.69}}}, "ground_state": {"method": "r²SCAN", "program": "dft", "energy_above_hull_meV_per_atom": 13, "magnetic_order": "antiferromagnetic"}, "notes_on_the_results": {"notes": ["By Löwdin's projections, O's p orbital along the axis of Vzz holds 1.50 electrons, and the two across it 1.76 each on average. These counts move charge from anions to cations, so they compare only between sites with like neighbours, and to about 0.03 electron. In our tests such counts followed large changes of a gradient, but not always those of about 10%.", "The gradients are those of the magnetic state, whose order, uneven filling of the orbitals or slight distortion can give a site a gradient or an asymmetry that the structure's symmetry forbids. Where it makes a site's atoms differ, the largest is given. Vzz runs from +6.64 to +9.73 at O. An NQR line leaves out the hyperfine field of that order, which would split it.", "The remaining notes are on the crystal's structure and ground state.", "In its magnetic order, a distortion strains the crystal by up to 1.8% and shifts atoms by up to 0.07 Å, which is averaged out in the structure that is given.", "Without a U, the gap in r²SCAN of a compound with moments on an open d shell can be several times too narrow."]}, "run_times": {"this_property": ["r²SCAN single point with electric field gradients (36 atoms, 90 k-points, spin-polarised): 84 s on 16 vCPUs (AMD EPYC).", "r²SCAN single point (36 atoms, 90 k-points, spin-polarised): 1.8 min on 16 vCPUs (AMD EPYC).", "Together these used 52 vCPU-minutes."]}}